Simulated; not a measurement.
{"title": "Diffusion of Mo through NiAl, by Ni vacancies", "series": ["Guests in NiAl, on the Ni site", "Mo in intermetallic compounds, on a host atom's site"], "method": "Plane-wave PAW DFT in our DFT code, in a neutral periodic cell of the ideal crystal, of fixed size, at 0 K, with no zero-point energy or spin–orbit coupling. The learned potential PET-OMat-S 1.0 proposed starting structures, and gives none of the values. r²SCAN relaxed them with quicker settings: a 2×2×2 k-mesh, a smearing of 0.2 eV, coarser grids, larger cores for a host's late metals, and plane waves that fade out around 390 eV. r²SCAN's energies are single points at those structures, on a 6×6×6 mesh (interpolated from a coarser one) with that cutoff at 510 eV and a search for lower electronic and magnetic states, and are extrapolated from a smearing of 0.1 eV to none. PBEsol, RPBE and optB86b-vdW gave single points on the coarse mesh, with spin only where r²SCAN has moments and with those structures stretched to each one's own lattice, and take r²SCAN's correction for the mesh.", "search": "The potential found 7 forms and tried 43 paths between them. r²SCAN then made 8 relaxations, screened the saddles that could matter by single points, and made 3 climbing-image elastic bands, from bent starts. No saddle's vibrations were calculated. The search allows one vacancy, within 5.2 Å of the guest, and at most one host atom on a wrong site, so it leaves out clusters of vacancies. This is diffusion through the perfect lattice, while in a real film grain boundaries are often much faster.", "definitions": "The migration barrier is the highest saddle of the lowest path found on which the guest can travel without end, over the defect's lowest form. The pair has to travel as a whole, so the vacancy must also get round the guest, or leave it and come back. A binding energy is positive where the two attract. The activation energies are the highest saddle over the lone guest on its site, with and without the cost of making the vacancy, and hold at low temperature while few guests are paired. But where a vacancy costs less than the binding energy, most guests on these sites are paired in equilibrium, so the one with equilibrium vacancies counts from the pair, and equals the migration barrier. Clusters aren't allowed for. A guest that prefers another sort of site has to pay that difference too. A removed host atom goes to a reservoir at either of two limits. Each is where the host meets that pure element (face-centred cubic Ni; face-centred cubic Al) or, if that comes first, where the other element's vacancies cost nothing. Each method has its own limits, which are named as in r²SCAN. These are outer bounds, which ignore antisites, the host's other compounds and any that the guest would form. A relaxation volume is by how much the defect would swell a free crystal, and directions are on the conventional cell's three axes.", "known_errors": "Against measurements, the main method's activation energies with equilibrium vacancies, taken at a pure element's chemical potential or midway between the two and not at these records' narrower limits, were 51% off on average (2.25 eV, and at worst 101% too high, for Mo in MoSi₂) for 10 cases in TiC, ZrC, NbC, NiAl, MoSi₂, TiSi₂, CoSi₂ and TiN, and 9 were too high. That misses our mark for the values. The other functionals erred alike. The cell's size and the search's limits explain a part. The rest, which wasn't tested, is probably that real samples are off stoichiometry, and diffuse by clusters of defects or along boundaries. So diffusion in a real film may be many decades faster. The barrier wasn't checked apart from the other terms. In tests, a final mesh 1.6 times as dense moved 9 barriers by 0.01 eV on average (0.4% of their size, and 0.03 eV at most), and 21 vacancies' formation energies by 0.03 eV on average (1.4% of their size, and 0.13 eV at most). Cells of twice the size moved 14 barriers by 0.09 eV on average (3.0% of their size, and 0.39 eV at most), and 12 vacancies' formation energies by 0.07 eV on average (2.3% of their size, and 0.29 eV at most). VASP in our DFT code's place moved 7 barriers by 0.01 eV on average (0.3% of their size, and 0.02 eV at most), and 4 vacancies' formation energies by 0.01 eV on average (0.3% of their size, and 0.02 eV at most). The search can miss a lower path or form. Of 53 routes that a test searched again, twice as hard and with other potentials, 4 ended with a saddle or a resting form over 0.1 eV lower, and 2 with one that much higher, by up to 23% of the barrier. Binding energies are less sure in proportion. The denser mesh moved 7 of them by 0.03 eV on average (9% of their size, and 0.06 eV at most), and the larger cells moved 10 by 0.04 eV (10%, and 0.14 eV at most).", "doubts": ["Some of these results are doubtful; see the notes after them."], "host": {"name": "NiAl", "structure": "CsCl type", "space_group": "Pm-3m (221)", "r²SCAN lattice constants, Å": [2.864, 2.864, 2.864], "r²SCAN bulk modulus, GPa": 176, "supercell": "108 sites, at least 12.15 Å from their images", "formation energy, eV per atom": {"r²SCAN": -0.67, "PBEsol": -0.67, "RPBE": -0.64, "optB86b-vdW": -0.66}, "r²SCAN mean Bader charges, e": {"Ni": -1.94, "Al": 1.94}, "r²SCAN chemical potentials, in eV from the pure elements'": {"Ni-rich": {"Ni": 0.0, "Al": -1.34}, "Al-rich (where Ni vacancies cost nothing)": {"Ni": -1.06, "Al": -0.29}}}, "values": {"migration barrier, eV": {"r²SCAN": 2.82, "PBEsol": 2.67, "RPBE": 2.42, "optB86b-vdW": 2.5}, "vacancy's formation energy, eV": {"against pure Ni": {"r²SCAN": 1.06, "PBEsol": 1.12, "RPBE": 1.04, "optB86b-vdW": 1.06}, "Ni-rich": {"r²SCAN": 1.06, "PBEsol": 1.12, "RPBE": 1.04, "optB86b-vdW": 1.06}, "Al-rich (where Ni vacancies cost nothing)": {"r²SCAN": 0.0, "PBEsol": 0.0, "RPBE": 0.0, "optB86b-vdW": 0.0}}, "activation energy with equilibrium vacancies, eV": {"Ni-rich": {"r²SCAN": 3.77, "PBEsol": 3.68, "RPBE": 3.36, "optB86b-vdW": 3.46}, "Al-rich (where Ni vacancies cost nothing)": {"r²SCAN": 2.82, "PBEsol": 2.67, "RPBE": 2.42, "optB86b-vdW": 2.5}}, "binding energy of the lowest pair, eV": {"r²SCAN": 0.11, "PBEsol": 0.11, "RPBE": 0.1, "optB86b-vdW": 0.1}, "activation energy at a fixed concentration of vacancies, eV": {"r²SCAN": 2.71, "PBEsol": 2.56, "RPBE": 2.32, "optB86b-vdW": 2.4}, "r²SCAN binding energy of a pair 4.96 Å apart, partly with the quicker settings, eV": 0.0, "the path's highest hop that moves the guest": {"in which": "the guest moves 2.95 Å", "its top over the lowest pair, eV": {"r²SCAN": 2.6, "PBEsol": 2.53, "RPBE": 2.42, "optB86b-vdW": 2.47}}, "directions": "That barrier is for travel in all three dimensions.", "agreement": "r²SCAN, PBEsol, RPBE and optB86b-vdW put the migration barrier from 2.42 to 2.82 eV, a spread of 14% of r²SCAN's value."}, "rates": {"about": "Each is log₁₀ of a rate in s⁻¹, as ν exp(−E/kT) with that functional's energy. ν is 5.2 THz, the frequency in a sine-shaped well of the limiting hop's r²SCAN height, length and mass. That leaves out the entropy and the number of equivalent hops, which can add two or more decades, and an error of 0.1 eV is 0.75 decades at 400 °C.", "one pair's passages over the highest saddle": {"100 °C": {"r²SCAN": -25.4, "PBEsol": -23.3, "RPBE": -20.0, "optB86b-vdW": -21.0}, "400 °C": {"r²SCAN": -8.4, "PBEsol": -7.3, "RPBE": -5.4, "optB86b-vdW": -6.0}, "800 °C": {"r²SCAN": -0.5, "PBEsol": 0.2, "RPBE": 1.3, "optB86b-vdW": 1.0}}}, "the lowest form, in r²SCAN": {"form": "The guest is on a site of Ni, 0.03 Å from its centre. Empty site: Ni (4.0 Å from the guest).", "guest's nearest atoms' distances, Å": {"Al": [2.54, 2.54, 2.54, 2.54, 2.54, 2.54, 2.55, 2.55], "Ni": [2.89, 2.9, 2.9, 2.9, 2.91, 2.92]}, "guest's Bader charge, e": -2.8, "guest's Bader volume, Å³": 25.1, "guest's moment, μB": 0.0, "relaxation volume, Å³": 5.1, "atoms around the guest (x y z from it, Å)": "Al 1.48 -1.43 1.48; Al 1.48 1.43 1.48; Al -1.49 -1.47 1.44; Al 1.44 -1.47 -1.49; Al -1.49 1.47 1.44; Al 1.44 1.47 -1.49; Al -1.48 -1.46 -1.48; Al -1.48 1.46 -1.48; Ni -0.06 0.00 2.89; Ni 2.89 0.00 -0.06; Ni -0.01 -2.90 -0.01; Ni -0.01 2.90 -0.01; Ni -0.02 0.00 -2.91; Ni -2.92 0.00 -0.02"}, "the highest saddle, in r²SCAN": {"on a hop in which": "an atom of Ni moves 2.97 Å", "that atom's nearest atoms' distances, Å": {"Al": [2.23, 2.25, 2.26, 2.29]}, "guest's nearest atoms' distances, Å": {"Al": [2.52, 2.53, 2.54, 2.55, 2.55, 2.55, 2.57, 2.58], "Ni": [2.83, 2.91, 2.94, 2.94, 2.94, 3.05]}, "guest's moment, μB": 0.0, "relaxation volume, Å³": 11.5, "atoms around the guest (x y z from it, Å)": "Al -1.43 -1.48 1.46; Al 1.44 -1.48 1.46; Al -1.71 1.42 1.23; Al 1.49 1.41 -1.50; Al 1.69 1.42 1.28; Al -1.49 1.41 -1.51; Al 1.43 -1.53 -1.50; Al -1.43 -1.53 -1.50; Ni 0.00 2.83 -0.04; Ni 0.00 -0.05 -2.91; Ni 0.00 -2.94 -0.01; Ni 2.94 -0.12 -0.06; Ni -2.94 -0.13 -0.08; Ni -0.05 1.37 2.72"}, "path": {"about": "Energies here are r²SCAN's with the quicker settings, over form A, which is the lowest with the final ones. These hops can be repeated without end, and each round advances the guest by 1.65 Å along [1 1 -1] on average.", "forms": {"A": {"energy, eV": 0.0, "form": "The guest is on a site of Ni, 0.03 Å from its centre. Empty site: Ni (4.0 Å from the guest)."}, "B": {"energy, eV": 0.44, "form": "The guest is on a site of Ni, 0.04 Å from its centre. Empty site: Ni (2.9 Å from the guest)."}}, "hops": [{"from": "A", "to": "B", "in which": "an atom of Ni moves 2.97 Å", "top, eV": 2.86}, {"from": "B", "to": "B", "in which": "the guest moves 2.95 Å", "top, eV": 2.67}, {"from": "B", "to": "A", "in which": "an atom of Ni moves 2.97 Å", "top, eV": 2.86}]}, "notes_on_the_results": {"doubts": ["A host atom's hop limits the path, and atoms can take wrong sites well under its top. Cycles with two host atoms on wrong sites weren't tried, so the barrier is an upper bound."]}, "run_times": ["r²SCAN relaxation of the perfect supercell, in our DFT code (108 atoms): 32 s on 16 vCPUs (AMD EPYC).", "r²SCAN single points at the full cutoff, on the fine mesh with a search for lower electronic states, and on the coarse mesh, in our DFT code, 5 runs (107 to 108 atoms): 1,017 to 2,418 s each on 16 vCPUs (AMD EPYC, Intel Xeon).", "single points in PBEsol, RPBE, optB86b-vdW, in our DFT code, 4 runs (107 to 108 atoms): 82 to 306 s each on 8 vCPUs (AMD EPYC).", "relaxations of a reference crystal or molecule in each functional, in our DFT code, 8 runs (1 to 4 atoms): 4 to 18 s each on 8 vCPUs (AMD EPYC).", "a search for forms and paths with the learned potential PET-OMat-S 1.0, which only proposes structures (107 atoms): 626 s on 8 vCPUs (AMD EPYC).", "a stretch of the search for the lowest path, which is many r²SCAN relaxations and elastic bands, in our DFT code (107 atoms): 766 s on 16 vCPUs (AMD EPYC).", "r²SCAN single points at the full cutoff, on the fine mesh with a search for lower electronic states, and on the coarse mesh, in our DFT code (107 atoms): 703 s on 32 vCPUs (AMD EPYC).", "a search for single sites' forms with the learned potential PET-OMat-S 1.0, which only proposes structures, 2 runs (107 to 108 atoms): 33 to 409 s each on 4 vCPUs (AMD EPYC, Intel Xeon).", "r²SCAN relaxations of one site, in our DFT code, 2 runs (107 to 108 atoms): 25 to 92 s each on 8 vCPUs (AMD EPYC)."]}